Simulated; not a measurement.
{"formula": "Sb2Te", "space_group": "P-3m1", "property": "Raman spectrum", "method": {"name": "harmonic modes at Γ, from force constants by displacements in r²SCAN+rVV10", "program": "The DFT code, with our own scripts for the modes and their symmetries", "known_error": "In our tests on 8 metals, half of 23 measured Raman lines were met within 2.1%, but three were 13 to 15% off."}, "notes": ["The lines' areas aren't calculated.", "The k-points can move a metal's low modes far: in our tests a denser mesh raised one by half in one metal, and made a large imaginary one real in another.", "The values leave out spin–orbit coupling."], "caution": "Some of these results are doubtful; see the notes after them.", "structure": {"cell": {"a": 4.31, "c": 17.787}, "sites": [["Sb", "2c", 0, 0, 0.3489], ["Sb", "2d", "1/3", "2/3", 0.11], ["Sb", "2d", "1/3", "2/3", 0.4343], ["Te", "1a", 0, 0, 0], ["Te", "2d", "1/3", "2/3", 0.7948]], "relaxed_in": "r²SCAN+rVV10", "starting_structure": "a calculated one from the Materials Project"}, "values": {"lines_allowed_by_symmetry": 8, "strongest_line_cm-1": null, "strongest_line_percent_of_area": null, "strongest_line_efficiency_1e-9_per_cm_per_sr": null, "total_efficiency_1e-9_per_cm_per_sr": null, "lines": [{"frequency_cm-1": 42, "symmetry": "Eg", "kinetic_energy_and_motion": "Sb 80%, Te 20%"}, {"frequency_cm-1": 49, "symmetry": "Eg", "kinetic_energy_and_motion": "Sb 76%, Te 24%"}, {"frequency_cm-1": 52, "symmetry": "A1g", "kinetic_energy_and_motion": "Sb 90%; stretches Sb–Sb"}, {"frequency_cm-1": 67, "symmetry": "A1g", "kinetic_energy_and_motion": "Te 55%, Sb 45%; stretches Sb–Te"}, {"frequency_cm-1": 100, "symmetry": "Eg", "kinetic_energy_and_motion": "Te 54%, Sb 46%; stretches Sb–Te"}, {"frequency_cm-1": 140, "symmetry": "Eg", "kinetic_energy_and_motion": "Sb 99%; stretches Sb–Sb"}, {"frequency_cm-1": 164, "symmetry": "A1g", "kinetic_energy_and_motion": "Sb 71%, Te 29%; stretches Sb–Te"}, {"frequency_cm-1": 172, "symmetry": "A1g", "kinetic_energy_and_motion": "Sb 94%; stretches Sb–Sb"}], "optical_modes_by_where_symmetry_allows_them": {"Raman": "4A1g + 4Eg", "infrared": "4A2u + 4Eu"}}, "ground_state": {"method": "r²SCAN+rVV10", "program": "dft", "energy_above_hull_meV_per_atom": 6, "magnetic_order": "none"}, "notes_on_the_results": {"notes": ["In r²SCAN+rVV10 the crystal has no gap, so any laser would be in resonance.", "A separate calculation of its harmonic spectrum, by frozen waves, found no imaginary mode at its own wavevectors.", "The remaining notes are on the crystal's structure and ground state.", "The ground state's bands, in r²SCAN+rVV10, touch or overlap only slightly, and that functional can close a real gap."]}, "run_times": {"this_property": ["r²SCAN+rVV10 finite-difference Γ-point phonons with their ground state (9 atoms, 441 k-points): 5.3 min on 16 vCPUs (AMD EPYC)."]}}